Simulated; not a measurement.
{"formula": "K2YSbTe4", "space_group": "P2/m", "property": "band gap", "method": {"name": "HSE06, without phonons or spin–orbit coupling, but for the values that name the coupling", "program": "dft", "known_error": "In our tests on 150 semiconductors to which it gave 1 to 4 eV, HSE06 missed the measured gap by 0.3 eV on average, and was up to about 1 eV too narrow in ionic ones."}, "notes": ["The change that spin–orbit coupling makes to the gap is from HSE06 made self-consistent with it.", "In our tests on 16 gaps under 4 eV, HSE06 with the coupling was 0.2 eV narrower than measured on average, and it can be 1 eV narrower in an ionic crystal.", "Coordinates of k are in the reciprocal axes of the conventional cell."], "values": {"band_gap_eV": 1.74, "gap_type": "indirect", "valence_top_at": "zone-boundary point k = (0, 0.5, 0)", "conduction_bottom_at": "zone-boundary point k = (0.5, 0, 0)", "least_direct_gap_eV": 1.82, "least_direct_gap_at": "zone-boundary point k = (0.5, 0, 0)", "band_gap_with_spin_orbit_eV": 1.61, "gap_type_with_spin_orbit": "direct, or nearly so", "least_direct_gap_with_spin_orbit_eV": 1.61}, "structure": {"cell": {"a": 7.782, "b": 4.455, "c": 8.49, "beta": 107.49}, "sites": [["K", "1a", 0, 0, 0], ["K", "1e", 0.5, 0.5, 0], ["Y", "1f", 0, 0.5, 0.5], ["Sb", "1g", 0.5, 0, 0.5], ["Te", "2m", 0.2378, 0, 0.71], ["Te", "2n", 0.2637, 0.5, 0.2905]], "relaxed_in": "r²SCAN+rVV10", "starting_structure": "a calculated one from the Alexandria database"}, "ground_state": {"method": "r²SCAN+rVV10", "program": "dft", "energy_above_hull_meV_per_atom": 3, "band_gap_eV": 1.5, "band_gap_with_spin_orbit_eV": 1.38, "magnetic_order": "none"}, "run_times": {"this_property": ["HSE06 single point with band energies, 2 runs (8 atoms): 13 s (54 k-points, bands at 8 k-points) and 15 s (18 k-points, bands at 2 k-points) on 16 vCPUs.", "HSE06+SOC single point with band energies (8 atoms, 18 k-points, bands at 2 k-points): 90 s on 16 vCPUs (Intel Xeon).", "Together these used 31 vCPU-minutes."]}}